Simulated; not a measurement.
{"formula": "Na3NiCr3S8", "space_group": "R-3m", "property": "magnetic ordering temperature, exchange couplings and magnons", "method": {"name": "r²SCAN fit to collinear orders' energies, with a classical Monte Carlo", "program": "The DFT code and UppASD 6.0.2", "known_error": "On insulators in our tests, it came within a quarter of the measured ordering temperature for 8 of 17, and was mostly too high."}, "notes": ["These values belong to the calculated collinear order, which may well not be the real one, and another order would have others.", "The couplings are from the energies of collinear orders, with the relaxed crystal held. 11 runs were made, in cells of up to 30 atoms. The k-meshes have 36 to 108 points. The order's distortion, which is averaged out of the structure, is left out of these runs too. It lowers the calculated order, so the model can understate that order's stability and its ordering temperature.", "The model leaves out anisotropy, which can hold a collinear order against a small gain.", "The Curie–Weiss temperature is much rougher than an ordering temperature, and can have the wrong sign where couplings compete.", "A coupling's neighbours are the number of such pairs that an atom of its first site has, on average.", "With the same couplings, quantum spins S would have mean-field and Curie–Weiss temperatures (S + 1)/S times as large as these classical ones.", "For Cr, Mn, Fe and Ni, r²SCAN's couplings are about 1.2 to 2.2 times too strong (judging by Alaei et al., arXiv:2504.15764). Classical spins order too low, which partly hides that in the temperature.", "The remaining notes are on the crystal's structure and ground state.", "r²SCAN can choose the wrong magnetic order, or give one to a crystal that really has none."], "caution": "Some of these results are doubtful; see the notes after them.", "structure": {"cell": {"a": 6.988, "c": 19.709}, "sites": [["Na", "9d", 0.5, 0, 0.5], ["Ni", "3a", 0, 0, 0], ["Cr", "9e", 0.5, 0, 0], ["S", "6c", 0, 0, 0.2659], ["S", "18h", 0.1608, 0.8392, 0.0636]], "relaxed_in": "r²SCAN", "starting_structure": "a calculated one from the Alexandria database"}, "values": {"neel_temperature_K": null, "mean_field_temperature_K": null, "curie_weiss_temperature_K": -26, "model_keeps_the_order": false, "magnon_bandwidth_meV": null, "mean_spins_with_what_they_induce_μB": {"Cr": 3.0}, "chief_couplings": [{"pair": "Cr–Cr", "distance_Å": 3.49, "neighbours": 4, "spins": "33% opposed", "J_meV": 3.32}, {"pair": "Cr–Cr", "distance_Å": 6.05, "neighbours": 4, "spins": "67% opposed", "J_meV": 0.72}, {"pair": "Cr–Cr", "distance_Å": 6.99, "neighbours": 2, "spins": "67% opposed", "J_meV": -7.57}, {"pair": "Cr–Cr", "distance_Å": 6.99, "neighbours": 4, "spins": "67% opposed", "J_meV": -1.96}]}, "ground_state": {"method": "r²SCAN", "program": "dft", "energy_above_hull_meV_per_atom": 40, "magnetic_order": "antiferromagnetic"}, "notes_on_the_results": {"notes": ["They are fitted to E = −Σ J e·e over pairs of unit vectors, so a positive J favours parallel spins. There are 5 couplings, out to 7.0 Å, which take in those of longer bonds. Of the couplings, 1 is too small to tell from none, and taken as none. The fit misses the energies by 0.22 meV per spin, where those energies span 20 meV per spin. So large a misfit could hide weak couplings that matter, so the results are rough.", "All of one atom's couplings add up to: Cr +11.1 meV. In such a sum each counts as positive where it favours this order. In the model, parallel spins lie 9.0 meV per spin above this order, with the structure held.", "Cooled in UppASD, the model ends in a spiral or canted state, 4.5 meV per spin below this order. That gain is 44.8% of the cooled state's energy. In that state the Cr–Cr pairs at 6.99 Å that are opposed in this order have a mean cosine of −0.38, and the Cr–Cr pairs at 6.99 Å that are parallel in this order have a mean cosine of −0.23.", "In a classical Monte Carlo (UppASD) the cooled state orders at 25 K, against 79 K in mean field. Since that state isn't the collinear order that was calculated, neither of its temperatures is given as a value. In one direction its order has next to no stiffness, since its layers or chains are hardly coupled or since couplings cancel, and a lone layer or chain of such spins never quite orders. So the Monte Carlo's figure is only an estimate: the temperature at which the order spreads across the finite sample that was simulated, or across one of its layers. Whether and where the real crystal orders would depend on its anisotropy and on quantum fluctuations, which are left out.", "The remaining notes are on the crystal's structure and ground state.", "In its magnetic order, a distortion strains the crystal by up to 0.2% and shifts atoms by up to 0.02 Å, which is averaged out in the structure that is given.", "Without a U, the gap in r²SCAN of a compound with moments on an open d shell can be several times too narrow."]}, "run_times": {"this_property": ["r²SCAN single point, 10 runs (spin-polarised): from 14 s (30 atoms, 49 k-points) to 38 s (30 atoms, 36 k-points) on 16 vCPUs (Intel Xeon), summing to 4.3 min.", "r²SCAN single point (15 atoms, 108 k-points, spin-polarised): 31 s on 4 vCPUs (Intel Xeon).", "UppASD, classical Heisenberg Monte Carlo temperature scan with the model's ground state (6 spins and 42 couplings per cell, supercells of some thousands of spins): 63 s on 16 vCPUs (AMD EPYC).", "Together these used 88 vCPU-minutes."]}}